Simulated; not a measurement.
{"formula": "Cs3SrMn2F9", "space_group": "P-3m1", "property": "electric field gradients and quadrupole couplings", "method": {"name": "r²SCAN+U (U = 1.7 eV on Mn)", "program": "dft", "known_error": "In our tests on 74 crystals, none a known magnet or with a U, 83 quadrupole couplings lay typically 10% from the measured ones, but small ones can be far off, and in four salts with nearly degenerate d orbitals Fe's Mössbauer splittings were mostly 1.6 to 3 times too large."}, "notes": ["The gradients are for atoms at rest. Vzz is the tensor's principal value of largest size. A coupling is the size of eQVzz/h, for the isotope's tabulated quadrupole moment Q (Stone, IAEA, INDC(NDS)-0833, 2021). A site's number counts its element's sites in the structure's order.", "The gradients are those of the magnetic state, whose order, uneven filling of the orbitals or slight distortion can give a site a gradient or an asymmetry that the structure's symmetry forbids. Where it makes a site's atoms differ, the largest is given. An NQR line leaves out the hyperfine field of that order, which would split it.", "The remaining notes are on the crystal's structure and ground state.", "In our tests on five chlorides and bromides, the gap in r²SCAN with a U was up to 1.5 eV too narrow. We have tested no fluoride, whose gap may be several eV too narrow.", "r²SCAN+U can choose the wrong magnetic order, or give one to a crystal that really has none."], "caution": "The crystal's structure or ground state is in some doubt; see the notes after the results.", "structure": {"cell": {"a": 6.304, "c": 7.748}, "sites": [["Cs", "1a", 0, 0, 0], ["Cs", "2d", "1/3", "2/3", 0.3277], ["Sr", "1b", 0, 0, 0.5], ["Mn", "2d", "1/3", "2/3", 0.845], ["F", "3e", 0.5, 0, 0], ["F", "6i", 0.1769, 0.8231, 0.6823]], "relaxed_in": "r²SCAN+U (U = 1.7 eV on Mn)", "starting_structure": "a calculated one from the Alexandria database"}, "values": {"sites": {"Cs1": {"Vzz_1e21_V_per_m2": 3.22, "asymmetry": 0.0, "isotope": "133Cs", "quadrupole_coupling_size_MHz": 0.267, "highest_NQR_line_MHz": 0.057}, "Cs2": {"Vzz_1e21_V_per_m2": -1.08, "asymmetry": 0.0, "isotope": "133Cs", "quadrupole_coupling_size_MHz": 0.089, "highest_NQR_line_MHz": 0.019}, "Sr": {"Vzz_1e21_V_per_m2": -1.37, "asymmetry": 0.0, "isotope": "87Sr", "quadrupole_coupling_size_MHz": 10.1, "highest_NQR_line_MHz": 1.69}, "Mn": {"Vzz_1e21_V_per_m2": 0.21, "asymmetry": 0.0, "Vzz_axis": "along c", "isotope": "55Mn", "quadrupole_coupling_size_MHz": 1.7, "highest_NQR_line_MHz": 0.51}, "F1": {"Vzz_1e21_V_per_m2": 6.82, "asymmetry": 0.02}, "F2": {"Vzz_1e21_V_per_m2": 3.57, "asymmetry": 0.03}}}, "ground_state": {"method": "r²SCAN+U", "program": "dft", "energy_above_hull_meV_per_atom": 11, "magnetic_order": "antiferromagnetic"}, "notes_on_the_results": {"notes": ["By Löwdin's projections, Mn's d orbitals hold 5.18 electrons, and dxy + dx²−y² − (dxz + dyz)/2 − dz² is 0.00, with z along the axis of Vzz. These counts move charge from anions to cations, so they compare only between sites with like neighbours, and to about 0.03 electron. A positive imbalance makes Vzz more positive, but uneven p orbitals, which aren't counted, often outweigh it.", "The remaining notes are on the crystal's structure and ground state.", "In rougher runs, whose k-points may differ, another magnetic order lies only 3.0 meV per Mn above the one that is given, and has a gap in r²SCAN+U that is about 0.3 eV narrower."]}, "run_times": {"this_property": ["r²SCAN+U single point with electric field gradients (15 atoms, 144 k-points, spin-polarised): 92 s on 4 vCPUs (Intel Xeon).", "r²SCAN+U single point (15 atoms, 144 k-points, spin-polarised): 1.9 min on 4 vCPUs (Intel Xeon).", "Together these used 14 vCPU-minutes."]}}